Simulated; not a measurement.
{"material": "amorphous Hf₈₅Si₁₅ oxynitride with 42% N", "nominal_atomic_percent": {"Hf": 32.04, "N": 26.17, "O": 36.14, "Si": 5.65}, "how_its_cells_were_made": "The learned potential PET-MAD-S 1.6 cooled 6 melts of about 100 atoms (starting temperature 4400 to 4500 K) at 97 to 300 K/ps, with its pressure corrected to DFT's, to 45% of their starting temperature, and then to 300 K in a few ps. VASP, in r²SCAN+rVV10 without spin, then relaxed each glass's atoms and volume at 0 K. Springs kept the hot anions from pairing. So fast a quench leaves more disorder than a real glass has, and the composition may really crystallise or unmix.", "cell": "Number 2 of 6. One cell's values scatter about the glass's.", "atoms_in_the_cell": {"Hf": 32, "N": 26, "O": 35, "Si": 5}, "structure": {"method": "A learned potential's quench, last relaxed in r²SCAN+rVV10 by our DFT code.", "cubic_cell_side_angstrom": 10.684, "positions_angstrom": {"Hf": [[8.96, 0.97, 3.17], [1.4, 0.88, 2.69], [3.13, 9.75, 9.49], [3.65, 9.49, 2.0], [0.01, 9.57, 0.14], [5.85, 8.03, 9.88], [8.3, 9.2, 8.56], [5.26, 4.44, 10.26], [3.96, 9.77, 6.32], [2.21, 6.48, 1.93], [1.83, 5.14, 5.33], [8.19, 2.76, 8.42], [2.45, 2.66, 7.42], [3.9, 1.65, 4.65], [4.7, 6.78, 7.19], [6.07, 0.68, 0.23], [0.17, 4.01, 2.41], [10.14, 2.94, 5.73], [4.05, 4.01, 2.48], [7.14, 8.51, 5.3], [9.97, 2.01, 0.16], [2.64, 1.94, 10.6], [9.72, 6.29, 4.44], [1.48, 8.89, 4.5], [7.15, 5.91, 2.26], [0.61, 4.94, 9.48], [6.75, 3.94, 5.01], [7.15, 8.96, 1.94], [0.88, 7.53, 7.54], [8.23, 5.95, 7.66], [0.52, 10.66, 7.63], [7.27, 0.8, 5.77]], "N": [[6.43, 4.19, 1.34], [3.37, 7.76, 3.19], [10.13, 6.19, 8.31], [6.91, 4.41, 8.77], [1.04, 2.51, 1.1], [9.11, 3.12, 1.72], [2.26, 4.93, 3.19], [2.15, 10.6, 0.91], [5.49, 10.13, 1.79], [7.09, 7.54, 8.28], [5.78, 5.13, 6.41], [4.77, 6.22, 9.22], [7.94, 10.19, 4.22], [9.25, 6.1, 2.27], [2.88, 10.48, 3.86], [4.32, 8.87, 8.11], [0.7, 6.98, 5.58], [1.89, 9.38, 6.47], [3.64, 8.2, 0.14], [5.01, 8.0, 5.47], [6.53, 7.73, 3.43], [3.63, 5.48, 0.79], [6.97, 9.82, 10.08], [10.62, 4.53, 4.49], [7.59, 2.14, 10.31], [6.74, 7.28, 0.82]], "O": [[9.99, 9.1, 7.3], [4.28, 2.9, 0.63], [2.89, 6.24, 6.76], [10.08, 0.4, 9.45], [9.44, 8.43, 9.93], [1.23, 9.17, 9.1], [3.51, 1.08, 6.62], [4.32, 0.65, 9.98], [2.06, 0.96, 8.81], [8.4, 7.06, 5.85], [5.11, 5.63, 3.51], [0.94, 4.06, 6.91], [0.83, 1.6, 6.49], [10.04, 0.44, 1.47], [0.66, 5.22, 0.79], [7.15, 9.85, 6.87], [2.02, 6.47, 9.29], [7.83, 5.2, 4.12], [4.45, 3.42, 8.41], [0.76, 7.79, 0.91], [8.21, 2.32, 4.64], [10.68, 2.08, 3.76], [2.98, 2.29, 2.94], [7.18, 1.46, 2.05], [3.09, 3.38, 5.59], [5.31, 3.0, 3.93], [5.39, 0.34, 5.2], [2.05, 3.48, 9.32], [8.9, 1.36, 7.07], [0.2, 10.19, 3.76], [8.65, 4.09, 6.65], [0.42, 7.44, 3.23], [9.24, 8.81, 1.77], [6.44, 2.57, 6.82], [9.9, 3.37, 9.26]], "Si": [[4.89, 7.26, 3.89], [7.52, 2.89, 1.22], [3.42, 6.62, 10.15], [10.13, 7.46, 1.88], [5.76, 3.92, 7.59]]}}, "density": {"method": "The volume that VASP's r²SCAN+rVV10 gave after the learned potential's quench.", "known_error": "It was 4% from the measured density (root mean square) in 45 oxide glasses and dense films.", "g_per_cm3": 9.23}, "thermal_conductivity": {"method": "Calculated by the harmonic theory of Allen and Feldman, in r²SCAN+rVV10 without spin, by our plane-wave PAW DFT code. That relaxed the cell's atoms again at its volume, to 0.003 eV/Å, and found its force constants by perturbation theory, at 500 eV and Γ. They were interpolated to 4×4×4 wavevectors, with the long-ranged forces of the Born charges. A mode's diffusivity sums its couplings to the others by the heat flux, and we gave that sum's delta function a Gaussian's standard deviation of 1.2 meV, which is four spacings of the lower half of the modes. The modes have Bose–Einstein statistics, and the structure is frozen at every temperature. Anharmonicity, the long free paths of sound waves, any electrons' heat and a film's interfaces are left out.", "known_error": "It usually reads low, and it failed its check on films. For about 55 bulk oxide glasses at room temperature, it gave a median 0.8 of the measured value, and 0.65 to 1.1 for eight in ten. About a quarter of those were measured as diffusivities, which we multiplied by our own heat capacities. For 19 oxide and nitride films the median was 0.8 too, but that range was 0.5 to 1.6, and it predicted the changes between one laboratory's films no better than assuming none. In–Zn and In–Ga–Zn oxides read 0.45 to 0.75, and no oxide of Hf or Zr could be checked. Other temperatures are nearly unchecked, and the cold values can be much lower still, as Si₃N₄'s was at 100 K.", "cautions": ["Some of these results are doubtful; see the notes after them."], "at_300_k_w_per_m_k": 0.753, "along_x_y_and_z_at_300_k_w_per_m_k": [0.723, 0.781, 0.756], "by_temperature_w_per_m_k": {"100 K": 0.384, "150 K": 0.515, "200 K": 0.618, "250 K": 0.696, "300 K": 0.753, "400 K": 0.828, "500 K": 0.871, "600 K": 0.897}, "notes_on_the_results": {"cautions": ["In this cell, some interpolated modes away from Γ are imaginary, and are left out."]}}, "dielectric_response": {"method": "Perturbation theory in r²SCAN+rVV10 by our DFT code, on a shifted 2×2×2 mesh, with the ions' part from the harmonic modes at Γ. One soft mode can dominate that part in a cell.", "known_error": "These weren't themselves checked against measurements. In 356 oxide cells both constants were a median 2% above those of a method in VASP, whose static constant erred by about 25% against measured oxides. That one was 1.6 to 1.8 times too high for five of nine films with much La or Zr, and only 0.4 to 0.6 of the four highest measured constants, those of Nb₂O₅, SrTa₂O₆, LaLuO₃ and a bismuth borate.", "electronic_dielectric_constant": 5.46, "static_dielectric_constant": 25.5, "mean_born_charges_e": {"Hf": 4.91, "N": -3.16, "O": -2.61, "Si": 3.24}}, "notes_on_the_results": {"remarks": ["2 of the 6 melts showed Bragg peaks at first, and ended amorphous only when cooled again, faster."]}, "run_times": ["r²SCAN+rVV10 relaxation, perturbation theory with a field and Allen–Feldman sums in our DFT code (98 atoms): 692 s on 16 vCPUs (AMD EPYC)."]}